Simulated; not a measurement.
{"formula": "CaSO4", "space_group": "I4_1/a", "property": "relaxed structure and formation energy", "method": {"name": "r²SCAN", "program": "dft", "known_error": "On oxides and halides in our tests, it missed measured formation enthalpies by 0.07 eV per atom and volumes by 1% on average. Its competing phases and elements may have used any of our builds. Put on one zero, their energies agreed within 0.13 meV per atom in nine of ten, but about one magnetic run in fifty ended in another state."}, "notes": ["A learned potential took the relaxation's first steps, and DFT finished it. No distortion of lower symmetry was looked for, except any that an order of spins or orbitals brings, so the crystal may be unstable against one.", "The hull is built from a list of measured and predicted phases of these elements, in the same method. Most of those were relaxed by a learned potential and then loosely by DFT, which in a few left the potential's cell as it was.", "The formation energy is relative to fcc Ca, orthorhombic S₈ and O₂ molecules.", "The gap in r²SCAN is typically 20 to 30% too narrow, by our tests."], "values": {"formation_energy_eV_per_atom": -2.341, "energy_above_hull_meV_per_atom": 51, "cohesive_energy_eV_per_atom": 5.07, "band_gap_eV": 6.84, "gap_is_direct": false, "least_direct_gap_eV": 6.89, "density_g_per_cm3": 3.31, "volume_Å3_per_atom": 11.4, "magnetic_order": "none", "dimensions_of_bonding": 3, "is_polar": false, "nearest_neighbours_Å": {"S–O": 1.48, "Ca–O": 2.46}, "neighbours": {"Ca": "8 O (4 at 2.46 and 4 at 2.51 Å) [CaO₈ triangular dodecahedron]", "S": "4 O at 1.48 Å", "O": "1 S at 1.48 Å and 2 Ca at 2.46 and 2.51 Å"}, "shortest_distances_of_other_pairs_Å": {"Ca–Ca": 3.78}, "lowest_mixture_of_other_formulas": [{"formula": "CaS2O7", "space_group": "P-1", "share_of_atoms": 0.833, "formation_energy_eV_per_atom": -1.92, "structure_is_by_analogy": true}, {"formula": "CaO", "space_group": "Fm-3m", "share_of_atoms": 0.167, "formation_energy_eV_per_atom": -3.219, "structure_is_from": "the Materials Project"}], "energy_above_that_mixture_meV_per_atom": -204}, "measured": ["Measured on CaSO4 (Cmcm): cohesive energy 2887.8 kJ/mol, or 4.9883 eV per atom (298 K, enthalpy of atomisation at 298.15 K).", "Measured on CaSO4 (Cmcm): cohesive energy 2887.8 kJ/mol (298.15 K, enthalpy of atomisation at 298 K).", "Measured on CaSO4 (Cmcm): density 3 g/cm³ (298 K).", "Measured on CaSO4 (orthorhombic, Cmcm): density 2.96 g/cm³ (298 K).", "Measured on CaSO4 (anhydrite, Cmcm): density 2.963 g/cm³ (299 K).", "Measured on CaSO4 (α): formation enthalpy -1425.2 kJ/mol, or -2.4619 eV/atom (298 K).", "Measured on CaSO4 (anhydrous, Cmcm): formation enthalpy -1432.7 kJ/mol, or -2.4748 eV/atom (298 K).", "Measured on CaSO4 (orthorhombic, Cmcm): formation enthalpy -1434.1 kJ/mol (298 K).", "Measured on CaSO4 (Cmcm): volume 12.71 Å³/atom (diffraction).", "Measured on CaSO4 (Cmcm): volume 12.63 Å³/atom (diffraction)."], "structure": {"origin_choice": 2, "cell": {"a": 4.856, "c": 11.601}, "sites": [["Ca", "4a", 0, 0.25, 0.125], ["S", "4b", 0, 0.25, 0.625], ["O", "16f", 0.1071, 0.0197, 0.6958]], "relaxed_in": "r²SCAN", "before_relaxation": {"source": "a calculated one from the Open Quantum Materials Database", "space_group": "I4_1/a", "origin_choice": 2, "cell": {"a": 4.849, "c": 11.434}, "sites": [["Ca", "4a", 0, 0.25, 0.125], ["S", "4b", 0, 0.25, 0.625], ["O", "16f", 0.1077, 0.0181, 0.6969]]}}, "notes_on_the_results": {"notes": ["Through its 8 O, Ca shares edges with 4 Ca, and corners with 8 S. Through its 4 O, S shares corners with 8 Ca.", "The crystal lies 51 meV per atom above another structure of this formula, a measured one (COD 9017811) in space group Cmcm. That structure has a formation energy of −2.392 eV per atom and 12.7 Å³ per atom, and is listed with 12 atoms in its primitive cell. On its own mesh of k-points, that structure's gap is 6.9 eV in r²SCAN.", "No moments survive from a start with parallel spins.", "The band gap is indirect, from a point near k = (0.25, 0.23, 0.02) to a point near k = (0.13, 0.47, 0). The least direct gap lies at a point near k = (0.17, 0.43, 0). Here k is in the reciprocal axes of the conventional cell."]}, "run_times": {"relaxation_and_ground_state": ["The learned potential PET-MAD, first guess at the structure, which DFT may not use (12 atoms): 13 s on 4 vCPUs (Intel Xeon).", "r²SCAN single point, 2 runs (12 atoms): 12 s (75 k-points, spin-polarised) and 13 s (288 k-points) on 4 vCPUs (Intel Xeon).", "r²SCAN relaxation (12 atoms, 75 k-points, 6 steps): 13 s on 4 vCPUs (Intel Xeon).", "r²SCAN single point with band energies, 3 runs (12 atoms, 75 k-points): from 11 s (bands at 26 k-points) to 20 s (bands at 82 k-points) on 4 vCPUs (Intel Xeon), summing to 43 s.", "Together these used 6.3 vCPU-minutes."]}}